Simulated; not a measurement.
{"formula": "Y2IrZn", "space_group": "Amm2", "property": "Mössbauer parameters", "of": {"nucleus": "193Ir"}, "method": {"name": "r²SCAN", "program": "dft", "known_error": "These runs use's own PAW data, which differ from the ground state's."}, "notes": ["Spin–orbit coupling is left out, which can move the gradients at and beside Ir. In our tests it moved some heavy elements' by next to nothing, and Bi's in Bi₂Se₃ by over half."], "values": {"sites": {"Ir": {"isomer_shift_mm_per_s": 1.86, "quadrupole_splitting_mm_per_s": 2.51, "Vzz_1e21_V_per_m2": 16.2, "asymmetry": 0.15, "Vzz_axis": "along b"}}}, "structure": {"cell": {"a": 4.28, "b": 3.92, "c": 10.621}, "sites": [["Y", "2a", 0, 0, 0], ["Y", "2b", 0.5, 0, 0.2793], ["Ir", "2a", 0, 0, 0.7121], ["Zn", "2b", 0.5, 0, 0.5705]], "relaxed_in": "r²SCAN", "starting_structure": "a calculated one from the Alexandria database"}, "ground_state": {"method": "r²SCAN", "program": "dft", "energy_above_hull_meV_per_atom": 43, "magnetic_order": "none"}, "notes_on_the_results": {"notes": ["The parameters are for atoms at rest. Velocities are for the γ ray of 73 keV. The splitting has the sign of eQVzz, for the ground level's tabulated quadrupole moment Q of +751 mb (Stone, IAEA, INDC(NDS)-0833, 2021).", "By Löwdin's projections in the DFT code, Ir's d orbitals hold 8.28 electrons, and dxy + dx²−y² − (dxz + dyz)/2 − dz² is −0.05, with z along the axis of Vzz. These counts move charge from anions to cations, so they compare only between sites with like neighbours, and to about 0.03 electron. A positive imbalance makes Vzz more positive, but uneven p orbitals, which aren't counted, often outweigh it.", "The isomer shift is against Ir metal, from the density at the nucleus by a straight line that is fitted to the measured shifts of 7 sites. So few sites make the known error itself unsure, and five of them are complex ions, which we calculated in salts of our own choice.", "The remaining notes are on the crystal's structure and ground state.", "Another structure of this formula, one from Alexandria in space group P2_1/m, lies 33 meV per atom below the crystal."]}, "run_times": {"this_property": ["r²SCAN single point with electric field gradients (4 atoms, 11,172 k-points): 4.9 min on 4 vCPUs (Intel Xeon).", "r²SCAN single point with electric field gradients on a coarser k-mesh as a check (4 atoms, 4,680 k-points): 2.3 min on 4 vCPUs (Intel Xeon).", "r²SCAN single point (4 atoms, 2,352 k-points): 32 s on 4 vCPUs (AMD EPYC).", "Together these used 31 vCPU-minutes."]}}